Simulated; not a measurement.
{"formula": "PbS", "space_group": "Fm-3m", "property": "relaxed structure and ground state", "method": {"name": "r²SCAN", "program": "ABINIT 10.8.3", "in_general": "The crystal is relaxed with density functional theory in ABINIT, a plane-wave PAW code, using r²SCAN, a meta-GGA functional, with spin. DFT starts from a learned potential's guess (PET-MAD or PET-OMat) where that lies near the starting structure, and from the starting structure too where the guess goes far. A few collinear magnetic orders are tried wherever a moment survives, and the relaxation keeps the starting symmetry unless such an order lowers it. All this is at 0 K, for perfectly ordered crystals, without zero-point energy, spin–orbit coupling, a Hubbard U or long-range dispersion forces. ABINIT's PAW files are the JTH set, which was made with PBE.", "caveats": ["Spin–orbit coupling, which is left out, may narrow or close this gap. In our tests on 186 insulators with lead, pooled over methods from PBE and r²SCAN to hybrids and G₀W₀, it took 0.3 eV off the gap in the median, and up to 1.4."]}, "structure": {"cell": {"a": 5.98}, "sites": [["Pb", "4a", 0, 0, 0], ["S", "4b", 0.5, 0.5, 0.5]], "relaxed_in": "r²SCAN", "starting_structure": "a measured one from the Crystallography Open Database", "before_relaxation": {"space_group": "Fm-3m", "cell": {"a": 5.93}, "sites": [["Pb", "4a", 0, 0, 0], ["S", "4b", 0.5, 0.5, 0.5]]}}, "values": {"volume_Å3_per_atom": 26.73, "density_g_per_cm3": 7.43, "formation_energy_eV_per_atom": -0.673, "band_gap_eV": 0.71, "least_direct_gap_eV": 0.71, "magnetic_order": "none"}, "measured": ["Measured at 250 K: a = 5.930 Å (Noda et al., Acta Crystallographica C, 1987; COD 9013402). The relaxed volume is 2.5% larger."], "notes_on_the_results": {"notes": ["Relaxed PbS: space group Fm-3m, 2 atoms in the primitive cell, 26.73 Å³ per atom, 7.43 g/cm³", "Neighbours: Pb has 6 S at 2.99 Å [PbS₆ octahedron]. S has 6 Pb at 2.99 Å.", "Formation energy: −0.673 eV per atom, from fcc Pb (space group Fm-3m) and orthorhombic S₈ (space group Fddd).", "Magnetism: no moments survive from a start with parallel spins.", "Band gap (r²SCAN): 0.71 eV, direct, at L. Spin–orbit coupling, which is left out, may narrow or close this gap. In our tests on 186 insulators with lead, pooled over methods from PBE and r²SCAN to hybrids and G₀W₀, it took 0.3 eV off the gap in the median, and up to 1.4."]}, "run_times": {"this_calculation": ["ABINIT, r²SCAN single point (2 atoms, 5×5×5 k-mesh, spin-polarised, light settings): 46 s on 16 vCPUs (AMD EPYC).", "The learned potential PET-OMat, finite-difference Hessian to precondition DFT's relaxation, 2 runs (2 atoms): 9 s each on 4 vCPUs (AMD EPYC).", "ABINIT, r²SCAN relaxation, 2 runs (2 atoms, 3 steps): 54 s (5×5×5 k-mesh) and 1.8 min (7×7×7 k-mesh) on 16 vCPUs (AMD EPYC).", "ABINIT, r²SCAN single point with band energies (2 atoms, 6×6×6 k-mesh, bands at 49 k-points): 43 s on 16 vCPUs (AMD EPYC).", "Together these used 67 vCPU-minutes."]}}